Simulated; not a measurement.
{"formula": "Fe2Ni5Rh4", "space_group": "C2/m", "property": "Bader charges", "method": {"name": "r²SCAN, with Bader's analysis of the density", "program": "our DFT code", "known_error": "In our tests on over 100 crystals, our DFT code's and VASP's mean charges of an element differed by 0.01 e in the median, and by about 0.3 e at most, in perchlorates, where our DFT code's match a calculation with all the electrons."}, "notes": ["Sites are numbered by element in the order of the structure's list, and are given only where an element's atoms differ by 0.05 e or more.", "A Bader charge is not an oxidation state: in a salt it's usually smaller, and in an alloy it also counts how the atoms share the space.", "Our own script averages the atoms' charges, and gives any maximum of the density on a bond between two like atoms of a non-metal or metalloid to those atoms.", "Electrons between the atoms, as in an electride, count as an atom's unless the density has a maximum there.", "The remaining notes are on the crystal's structure and ground state.", "r²SCAN puts the magnetic metals Cr, Fe and Co too low in energy beside many of their compounds, so one that has been made can seem unstable, most of all where that element is among its competing phases.", "r²SCAN can give a metal moments that are too large, or that the real one lacks, and can choose the wrong order."], "caution": "The crystal's structure or ground state is in some doubt; see the notes after the results.", "values": {"mean_charges_e": {"Fe": 0.6, "Ni": 0.02, "Rh": -0.32}, "charges_of_unlike_sites_e": {"Ni1": 0.09, "Ni2": -0.03, "Ni3": 0.03, "Rh1": -0.24, "Rh2": -0.41}, "mean_basin_volumes_Å3": {"Fe": 10.3, "Ni": 11.0, "Rh": 14.7}}, "structure": {"cell": {"a": 13.235, "b": 3.64, "c": 5.767, "beta": 104.73}, "sites": [["Fe", "4i", 0.0967, 0, 0.4515], ["Ni", "2a", 0, 0, 0], ["Ni", "4i", 0.2708, 0, 0.3667], ["Ni", "4i", 0.3609, 0, 0.8082], ["Rh", "4i", 0.1821, 0, 0.9091], ["Rh", "4i", 0.4582, 0, 0.2676]], "relaxed_in": "r²SCAN", "starting_structure": "a calculated one from the Alexandria database"}, "ground_state": {"method": "r²SCAN", "program": "our DFT code", "energy_above_hull_meV_per_atom": 57, "magnetic_order": "ferromagnetic"}, "notes_on_the_results": {"notes": ["The remaining notes are on the crystal's structure and ground state.", "The ground state leaves out spin–orbit coupling, which is strong on Rh, and can change or remove the moments, and with them the order and any gap."]}, "run_times": {"this_property": ["Our DFT code, r²SCAN single point with Bader charges (11 atoms, 756 k-points, spin-polarised): 3.0 min on 16 vCPUs (Intel Xeon)."]}}